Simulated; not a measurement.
{"material": "amorphous La₃₀Zr₂₉Al₂₄Hf₁₇ oxide", "family": "optical oxide films and glasses", "design": {"base": "Al", "second": "Hf", "second_percent": 17, "third": "Zr", "third_percent": 29, "fourth": "La", "fourth_percent": 30}, "nominal_atomic_percent": {"Al": 8.79, "Hf": 6.23, "La": 10.99, "O": 63.37, "Zr": 10.62}, "method": "One cell of this glass, which learned potentials quenched from the melt and DFT then relaxed. One cell's values scatter about the glass's. Springs kept the hot anions from pairing. So fast a quench leaves more disorder than a real glass has, and the composition may really crystallise or unmix. VASP then calculated the cells in r²SCAN+rVV10 at one k-point, without spin. A cell counts as relaxed if no force is over 0.15 eV/Å. A learned potential proposes how the ions follow a strain or a field, and directions in which it slides are pinned. That can leave one cell's modulus a fifth too high. The moduli are Voigt's averages, an upper bound. Neighbours are counted within 1.32 times the cation's usual distance to its three nearest anions, and their means are over the cations. The mean bond length averages each kind of bond's median. The formation energy is from the elements' crystals and molecules, whose runs had their own cutoff and k-meshes, with no correction. The electrons' responses are plain r²SCAN's. The spectrum is of independent electrons on a finer mesh, with the empty bands raised by HSE06's shift. Tauc's line is fitted where α is 30,000 to 200,000 per cm, and no gap is given where it ends well below the cells' lowest transitions. The index is at 633 nm, from ε∞ in a finite field, with that spectrum's dispersion.", "check_against_measurements": {"summary": "Against measurements on dense films and bulk glasses of oxides and oxynitrides, this method's mean error, and its root-mean-square error in a change, were: density 1% low and 5% (45 cases); Young's modulus 18% low and 21% (29 cases); index 1% high and 3% (34 cases); dielectric constant κ 3% low and 37% (76 cases); Tauc gap 13% low and 23% (31 cases, and 1 with no value). Over amorphous materials of all sorts, they were 1% high and 2% for 50 bond lengths, and 1% high and 13% for 53 coordination numbers. No formation energy or thermal conductivity was compared.", "properties": {"density": {"bar": "met", "least_change_taken_as_resolved": "12%"}, "Young's modulus": {"bar": "missed, with an error in a change of 21% (23% among films), against a bar of 11% and 64% for predicting no change", "least_change_taken_as_resolved": "26%"}, "refractive index": {"bar": "missed, with an error in a change of 4.1% among films, against a bar of 3.5% and 19% for predicting no change", "least_change_taken_as_resolved": "7%"}, "dielectric constant κ": {"bar": "missed, with an error in a change of 37% (45% among films), against a bar of 15% and 90% for predicting no change", "least_change_taken_as_resolved": "57%"}, "Tauc gap": {"bar": "missed, with an error in a change of 23%, against a bar of 9% and 39% for predicting no change", "least_change_taken_as_resolved": "26%"}, "mean bond length": {"bar": "missed, with an error in a change of 2.7% among films, against a bar of 2% and 22% for predicting no change", "least_change_taken_as_resolved": "4%"}, "mean coordination number": {"bar": "missed, with an error in a change of 13% (15% among films), against a bar of 10% and 69% for predicting no change", "least_change_taken_as_resolved": "17%"}}}, "known_limit": "In the comparison with measurements, five of nine films with much La or Zr had a calculated κ of 1.6 to 1.8 times the measured one, though two of LaLuO₃ had a third too little. So a rise in κ that comes from adding either may not be real.", "atoms_in_the_cell": {"Al": 9, "Hf": 7, "La": 11, "O": 64, "Zr": 10}, "density_g_per_cm3": 6.028, "youngs_modulus_gpa": 127.553, "mean_coordination": 6.027, "mean_bond_length_angstrom": 2.192, "formation_energy_ev_per_atom": -3.621, "bulk_modulus_gpa": 100.12, "shear_modulus_gpa": 49.529, "failures": [], "structure_from_the_learned_potential": {"cubic_cell_side_angstrom": 11.147, "positions_angstrom": {"Al": [[0.204, 10.7, 3.259], [3.285, 3.203, 1.083], [8.322, 6.546, 0.273], [10.857, 8.318, 10.75], [6.373, 2.17, 0.769], [2.811, 6.088, 2.519], [8.751, 3.228, 10.38], [2.375, 1.625, 3.42], [0.542, 7.97, 3.743]], "Hf": [[5.745, 10.544, 10.502], [0.156, 0.402, 6.962], [2.085, 2.366, 9.223], [5.6, 7.303, 10.376], [0.152, 7.95, 7.163], [5.737, 9.483, 7.1], [0.254, 1.024, 0.388]], "La": [[9.213, 2.52, 3.43], [1.862, 5.845, 10.202], [2.827, 9.238, 8.92], [3.04, 9.618, 5.125], [7.916, 1.495, 7.335], [5.814, 0.678, 3.647], [8.656, 9.903, 5.033], [8.643, 6.182, 5.108], [6.331, 5.012, 2.411], [3.037, 6.089, 6.353], [2.934, 9.133, 1.266]], "O": [[5.011, 3.3, 0.45], [0.765, 0.841, 9.579], [7.569, 8.629, 7.186], [8.173, 1.073, 4.849], [2.029, 2.315, 0.161], [11.079, 4.084, 2.443], [10.735, 10.189, 0.243], [6.651, 6.818, 0.931], [7.812, 7.266, 9.699], [10.759, 6.402, 3.836], [9.887, 8.101, 5.811], [9.916, 2.306, 0.142], [7.445, 9.844, 2.742], [6.741, 10.899, 8.518], [5.472, 8.981, 0.614], [10.276, 9.15, 3.163], [8.98, 3.554, 8.642], [1.362, 0.639, 2.28], [9.932, 4.106, 5.21], [3.726, 10.569, 10.545], [4.242, 7.092, 2.457], [7.162, 2.676, 2.213], [10.905, 6.373, 11.015], [6.886, 5.72, 6.737], [4.54, 9.748, 3.18], [9.619, 5.861, 7.514], [1.397, 7.77, 5.389], [9.956, 0.439, 2.322], [3.303, 4.116, 9.596], [5.417, 8.853, 9.122], [0.758, 3.819, 8.921], [8.682, 5.634, 1.946], [2.559, 5.392, 4.099], [3.687, 2.392, 2.574], [9.446, 10.697, 7.545], [7.086, 4.218, 4.421], [1.566, 9.46, 3.333], [1.046, 4.896, 6.366], [1.376, 7.121, 2.216], [1.232, 2.57, 4.312], [6.579, 3.486, 7.943], [5.786, 5.511, 9.415], [6.251, 10.209, 5.34], [8.299, 4.918, 10.639], [1.737, 7.056, 8.1], [7.888, 10.046, 10.76], [4.158, 1.947, 8.667], [4.025, 3.871, 6.357], [3.367, 0.823, 4.7], [1.863, 1.58, 7.247], [7.135, 2.423, 10.364], [1.45, 8.492, 10.683], [2.813, 4.881, 1.261], [10.296, 8.449, 9.02], [4.063, 10.785, 7.127], [10.219, 2.063, 6.952], [9.376, 7.991, 0.744], [6.842, 7.049, 3.754], [4.277, 8.159, 6.577], [1.101, 9.72, 7.294], [11.124, 11.1, 5.022], [5.79, 1.914, 5.91], [3.678, 7.272, 10.539], [5.857, 0.558, 0.988]], "Zr": [[0.736, 4.44, 4.395], [3.843, 1.596, 6.608], [7.843, 5.426, 8.532], [9.017, 9.91, 1.412], [5.975, 3.99, 6.067], [10.64, 5.873, 1.84], [5.199, 3.544, 9.506], [10.629, 4.02, 7.359], [5.93, 8.375, 2.592], [8.429, 9.315, 8.838]]}}, "structure_relaxed_by_dft": {"cubic_cell_side_angstrom": 11.094, "positions_angstrom": {"Al": [[0.203, 10.657, 3.257], [3.28, 3.183, 1.047], [8.313, 6.522, 0.298], [10.773, 8.289, 10.706], [6.339, 2.158, 0.744], [2.797, 6.046, 2.487], [8.685, 3.226, 10.327], [2.38, 1.603, 3.391], [0.505, 7.925, 3.761]], "Hf": [[5.675, 10.528, 10.428], [0.173, 0.381, 7.004], [2.099, 2.349, 9.165], [5.568, 7.287, 10.343], [0.09, 7.793, 7.151], [5.715, 9.423, 7.058], [0.264, 1.019, 0.363]], "La": [[9.156, 2.538, 3.433], [1.813, 5.802, 10.171], [2.802, 9.134, 8.862], [2.948, 9.577, 5.154], [7.878, 1.494, 7.31], [5.772, 0.667, 3.61], [8.627, 9.877, 5.015], [8.6, 6.178, 5.027], [6.291, 4.988, 2.368], [3.048, 6.06, 6.324], [2.889, 9.124, 1.264]], "O": [[5.005, 3.321, 0.439], [0.742, 0.816, 9.478], [7.555, 8.569, 7.156], [8.158, 1.089, 4.858], [2.025, 2.264, 0.151], [11.047, 4.018, 2.418], [10.683, 10.146, 0.223], [6.641, 6.824, 0.948], [7.794, 7.251, 9.682], [10.732, 6.33, 3.822], [9.894, 8.079, 5.691], [9.867, 2.287, 0.096], [7.386, 9.823, 2.735], [6.693, 10.843, 8.455], [5.404, 8.967, 0.607], [10.21, 9.119, 3.142], [8.957, 3.64, 8.615], [1.389, 0.596, 2.249], [9.897, 4.088, 5.211], [3.66, 10.548, 10.469], [4.241, 7.014, 2.399], [7.138, 2.654, 2.179], [10.732, 6.311, 10.933], [6.918, 5.7, 6.692], [4.477, 9.682, 3.189], [9.679, 5.946, 7.485], [1.4, 7.684, 5.37], [9.927, 0.463, 2.319], [3.286, 4.087, 9.577], [5.382, 8.819, 9.079], [0.764, 3.799, 8.898], [8.654, 5.614, 1.983], [2.59, 5.325, 4.063], [3.684, 2.382, 2.544], [9.398, 10.653, 7.531], [7.08, 4.194, 4.369], [1.54, 9.393, 3.323], [1.081, 4.847, 6.337], [1.362, 7.074, 2.192], [1.218, 2.517, 4.288], [6.583, 3.49, 7.891], [5.748, 5.537, 9.298], [6.228, 10.162, 5.311], [8.144, 4.881, 10.64], [1.715, 6.968, 8.075], [7.822, 10.034, 10.717], [4.171, 1.936, 8.638], [4.038, 3.858, 6.368], [3.373, 0.82, 4.676], [1.875, 1.587, 7.202], [7.088, 2.371, 10.268], [1.417, 8.397, 10.653], [2.752, 4.838, 1.233], [10.237, 8.415, 8.975], [4.042, 10.723, 7.114], [10.178, 2.05, 6.973], [9.321, 7.99, 0.766], [6.767, 7.016, 3.766], [4.232, 8.116, 6.568], [1.069, 9.616, 7.275], [0.025, 11.034, 5.034], [5.786, 1.917, 5.879], [3.646, 7.225, 10.462], [5.777, 0.567, 0.987]], "Zr": [[0.762, 4.395, 4.38], [3.855, 1.582, 6.582], [7.84, 5.481, 8.495], [8.957, 9.905, 1.41], [5.981, 3.98, 6.025], [10.618, 5.811, 1.827], [5.202, 3.559, 9.437], [10.597, 4.011, 7.328], [5.881, 8.343, 2.583], [8.385, 9.306, 8.81]]}}, "run_times": ["melt and quench on the learned potential PET-MAD-S 1.6 (with VASP's single points, to correct its pressure), 6 runs (98 to 104 atoms): 3,465 to 9,200 s each on 4 vCPUs (AMD EPYC, Intel Xeon).", "r²SCAN+rVV10 relaxation in VASP, 6 runs (98 to 104 atoms): 365 to 1,263 s each on 16 vCPUs (AMD EPYC, Intel Xeon).", "r²SCAN response to a field in VASP, 4 runs (98 to 104 atoms): 1,798 to 3,236 s each on 16 vCPUs (AMD EPYC, Intel Xeon).", "r²SCAN+rVV10 force constants in VASP, 4 runs (98 to 104 atoms): 718 to 1,515 s each on 16 vCPUs (AMD EPYC, Intel Xeon).", "r²SCAN+rVV10 elastic constants in VASP, 5 runs (98 to 104 atoms): 1,269 to 2,293 s each on 16 vCPUs (AMD EPYC, Intel Xeon).", "HSE06 levels in VASP, 4 runs (98 to 104 atoms): 253 to 560 s each on 16 vCPUs (AMD EPYC, Intel Xeon).", "r²SCAN optical spectrum in VASP, 4 runs (98 to 104 atoms): 790 to 1,367 s each on 16 vCPUs (AMD EPYC, Intel Xeon).", "r²SCAN+rVV10 elastic constants in VASP, with no result: 1,083 s on 16 vCPUs (Intel Xeon)."]}